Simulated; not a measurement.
{"formula": "CuBe2GaSe4", "space_group": "I-42m", "property": "infrared spectrum", "method": {"name": "r²SCAN, from the harmonic vibrations at Γ and the Born charges", "program": "dft", "known_error": "In our tests of r²SCAN on 200 measured infrared and Raman lines of 41 crystals, half of the frequencies were within 1.6% and nine in ten within 7%, soft ones worst, but no intensity was compared with a measurement."}, "notes": ["By symmetry, the optical modes are 2A1 + 2B1, seen in Raman spectra alone; 4B2 + 6E, seen in both Raman and infrared spectra; and A2, seen in neither.", "Only a few kinds of bond are examined in naming a mode's motion, so it may also stretch others.", "The lines are at their harmonic, transverse frequencies. Stability away from Γ wasn't calculated. Intensities are areas, averaged over directions and for a mole of the formula as it's written. A relative one has the largest as 100, and is null where symmetry forbids the line. Brackets give the direction of the field that is absorbed. Only the main shares of the kinetic energy are given.", "The remaining notes are on the crystal's structure and ground state.", "r²SCAN puts Cu's and Ag's filled d levels too high, so such a compound's gap is typically 0.6 to 1.1 eV too narrow, and can close."], "values": {"infrared_active_lines": 10, "strongest_line_cm-1": 431, "its_intensity_km_per_mol": 1619, "total_intensity_km_per_mol": 2761, "highest_polar_longitudinal_frequency_cm-1": 537, "lines": [{"frequency_cm-1": 98, "symmetry": "E (⊥ c)", "relative_intensity": 0, "raman_active": true, "kinetic_energy": "Se 54%, Cu 42%"}, {"frequency_cm-1": 104, "symmetry": "B2 (∥ c)", "relative_intensity": 0, "raman_active": true, "kinetic_energy": "Cu 43%, Se 31%, Ga 25%"}, {"frequency_cm-1": 125, "symmetry": "E (⊥ c)", "relative_intensity": 0, "raman_active": true, "kinetic_energy": "Se 56%, Ga 35%"}, {"frequency_cm-1": 161, "symmetry": "B1", "relative_intensity": null, "raman_active": true, "kinetic_energy": "Se 92%"}, {"frequency_cm-1": 183, "symmetry": "A2", "relative_intensity": null, "raman_active": false, "kinetic_energy": "Se 100%"}, {"frequency_cm-1": 196, "symmetry": "A1", "relative_intensity": null, "raman_active": true, "kinetic_energy": "Se 100%"}, {"frequency_cm-1": 198, "symmetry": "E (⊥ c)", "relative_intensity": 0, "raman_active": true, "kinetic_energy": "Se 61%, Cu 38%", "motion": "stretches Cu–Se"}, {"frequency_cm-1": 205, "symmetry": "B2 (∥ c)", "relative_intensity": 6, "raman_active": true, "kinetic_energy": "Se 43%, Cu 42%, Ga 16%", "motion": "stretches Cu–Se"}, {"frequency_cm-1": 213, "symmetry": "A1", "relative_intensity": null, "raman_active": true, "kinetic_energy": "Se 100%"}, {"frequency_cm-1": 249, "symmetry": "E (⊥ c)", "relative_intensity": 12, "raman_active": true, "kinetic_energy": "Se 50%, Ga 49%"}, {"frequency_cm-1": 271, "symmetry": "B2 (∥ c)", "relative_intensity": 8, "raman_active": true, "kinetic_energy": "Se 56%, Ga 43%"}, {"frequency_cm-1": 385, "symmetry": "B1", "relative_intensity": null, "raman_active": true, "kinetic_energy": "Be 92%", "motion": "stretches Be–Se"}, {"frequency_cm-1": 431, "symmetry": "E (⊥ c)", "relative_intensity": 100, "raman_active": true, "kinetic_energy": "Be 90%", "motion": "stretches Be–Se"}, {"frequency_cm-1": 468, "symmetry": "E (⊥ c)", "relative_intensity": 4, "raman_active": true, "kinetic_energy": "Be 98%", "motion": "stretches Be–Se"}, {"frequency_cm-1": 508, "symmetry": "B2 (∥ c)", "relative_intensity": 39, "raman_active": true, "kinetic_energy": "Be 96%", "motion": "stretches Be–Se"}]}, "structure": {"cell": {"a": 5.37, "c": 10.769}, "sites": [["Cu", "2a", 0, 0, 0], ["Be", "4d", 0, 0.5, 0.25], ["Ga", "2b", 0, 0, 0.5], ["Se", "8i", 0.248, 0.248, 0.1355]], "relaxed_in": "r²SCAN", "starting_structure": "a calculated one, made by putting other elements into a structure from the Materials Project or the Crystallography Open Database and relaxing it with the learned potential PET-OMat"}, "ground_state": {"method": "r²SCAN", "program": "dft", "energy_above_hull_meV_per_atom": 26, "magnetic_order": "none"}, "notes_on_the_results": {"notes": ["The Born charges, as means over directions and each element's atoms, are 0.65 for Cu, 1.75 for Be, 2.61 for Ga and −1.69 for Se. A line's dipole needn't follow from the mean Born charges, since their principal values run from −1.92 to −1.26 for Se."]}, "run_times": {"this_property": ["r²SCAN DFPT Γ-point phonons, permittivity and Born charges with their ground state (8 atoms, 5×5×5 k-mesh, further k-points of its own for the field's response): 40 s on 16 vCPUs (AMD EPYC)."]}}